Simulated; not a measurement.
{"formula": "MgSiAsP", "space_group": "Cc", "property": "point defect", "of": {"defect": "As vacancy"}, "method": {"name": "r²SCAN supercell at one k-point, searched from several starting structures in PBEsol, corrected for its size, and set against HSE06's band edges", "program": "VASP 6.6.1, with our DFT code for the band edges and the permittivity, and pydefect 0.10.1 for the correction", "known_error": "Seven anion vacancies' levels were 0.6 eV from measured ones on average; formation energies were 0.5 eV off for Schottky and Frenkel pairs, nearly all in halides, and a like calculation of neutral oxygen vacancies was 0.8 eV off."}, "notes": ["Charges from +3 to −1 were calculated, in a supercell of 48 atoms whose images lie 10.5 Å apart. There, at one mean-value k-point, away from Γ, VASP relaxed 13 defect structures with PBEsol, and then, with r²SCAN, the best at each charge that the defect held. A relaxation stops, often at its first step in the second functional, once it is predicted to gain under 4 meV more in the first or 8 meV in the second, and that gain is counted. One that runs out of steps may have up to 50 meV left. The size correction (after Kumagai and Oba) uses a static permittivity of 10.4 to 10.7 by axis.", "The remaining notes are on the crystal's structure and ground state.", "The gap in r²SCAN is typically 20 to 30% too narrow, by our tests."], "caution": "Some of these results are doubtful; see the notes after them.", "structure": {"cell": {"a": 8.232, "b": 8.232, "c": 6.594, "beta": 127.78}, "sites": [["Mg", "4a", 0, 0.1317, 0], ["Si", "4a", 0.0118, 0.3802, 0.4996], ["As", "4a", 0.1519, 0.1429, 0.7494], ["P", "4a", 0.1127, 0.3969, 0.2502]], "relaxed_in": "r²SCAN", "starting_structure": "a calculated one from the Open Quantum Materials Database"}, "values": {"host_band_gap_eV": 1.86, "stable_charges": [3, 2, 1, 0, -1], "transition_levels": [{"charges": "+3/+2", "above_valence_band_eV": 0.16, "below_conduction_band_eV": 1.7}, {"charges": "+2/+1", "above_valence_band_eV": 0.23, "below_conduction_band_eV": 1.63}, {"charges": "+1/0", "above_valence_band_eV": 0.87, "below_conduction_band_eV": 1.0}, {"charges": "0/-1", "above_valence_band_eV": 1.21, "below_conduction_band_eV": 0.66}], "formation_energy_with_fermi_level_at_valence_band_top_eV": {"+3": 1.59, "+2": 1.75, "+1": 1.98, "0": 2.85, "-1": 4.06}, "formation_energy_with_fermi_level_in_mid_gap_eV": 2.85, "growth_for_these_energies": {"favours_the_defect": "most", "chemical_potentials_from_elements_at_0_K_eV": {"As": -0.27}, "in_equilibrium_with": ["elemental Si", "solid MgSiP₂ from the Materials Project", "solid Mg₃As₂ from the Materials Project"]}, "opposite_growth": {"chemical_potentials_from_elements_at_0_K_eV": {"As": -0.04}, "in_equilibrium_with": ["solid MgSiP₂ from the Materials Project", "solid MgAs₄ from the Materials Project", "solid SiAs₂ from the Materials Project"], "adds_to_formation_energy_eV": 0.23}, "unpaired_electrons": {"+3": 0, "+2": 1, "+1": 0, "0": 1, "-1": 0}, "capture_of_a_carrier": {"charge_before": 1, "captures": "electron", "zero_phonon_line_eV": 1.0, "relaxation_energy_eV": 0.3, "mean_phonon_energy_meV": 30, "huang_rhys_factor": 9.8, "classical_barrier_to_nonradiative_capture_eV": 0.42, "emission_peak_if_radiative_eV": 0.7, "emission_width_at_300_K_eV": 0.31}}, "ground_state": {"method": "r²SCAN", "program": "our DFT code", "energy_above_hull_meV_per_atom": 2, "magnetic_order": "none"}, "notes_on_the_results": {"notes": ["Aligned by the mean electrostatic potential, HSE06's valence-band top lies 0.26 eV below r²SCAN's, and its conduction-band bottom 0.07 eV above r²SCAN's, whose gap is 1.53 eV with the supercell's settings. Unless it is said below, a deep level stays put while those edges move, so its depth changes by that edge's shift.", "At a charge of +3, its 2 nearest Si (at first 2.35 Å away) move about 0.6 Å outwards, and its 2 nearest Mg (at first 2.62 Å away) move about 0.3 Å outwards. At a charge of +2, with one unpaired electron and 47% of the atoms' spin on one Si, its 2 nearest Si (at first 2.35 Å away) move by 0.1 to 0.6 Å outwards, and its 2 nearest Mg (at first 2.62 Å away) move about 0.15 Å outwards. At a charge of +1, its 2 nearest Si (at first 2.35 Å away) move about 0.1 Å inwards, and its 2 nearest Mg (at first 2.62 Å away) move by under 0.05 Å on average. At a charge of 0, with one unpaired electron and 60% of the atoms' spin on two Si and one As, its 2 nearest Si (at first 2.35 Å away) move about 0.1 Å inwards, and its 2 nearest Mg (at first 2.62 Å away) move about 0.35 Å inwards. At a charge of −1, its 2 nearest Si (at first 2.35 Å away) move about 0.2 Å inwards, and its 2 nearest Mg (at first 2.62 Å away) move about 0.5 Å inwards.", "These energies put the crystal 2 meV per atom above its competing phases of other formulas, which is within the functional's error, so it is taken as level with them, which narrows the chemical potentials' range or fixes them.", "At a charge of +1 the defect can capture an electron from the conduction-band bottom, which frees 1.00 eV. The atoms then move, by 4.4 amu^½ Å in mass-weighted distance, and give 0.30 eV to phonons, so the emission peaks at 0.70 eV. Of that relaxation, 0.04 eV is the correction for the cell's size, mostly for the ions' polarisation beyond it. The motion and its forces are only those within the cell. By the forces that set off that motion, the phonons' mean energy is 30 meV, and so the Huang–Rhys factor is 9.8. That makes the band 0.22 eV wide at half its height in the cold, and 0.31 eV at 300 K. The two states' parabolas cross 0.42 eV up, which is the classical barrier to capture without light. Any error in HSE06's gap passes into these energies. Stiff modes rule the phonons' mean energy, so the Huang–Rhys factor is a lower bound. In our tests in GaN, this method's emission peaks were 0.15 to 0.9 eV too low.", "That near the valence-band top, and at so high a charge, (+3/+2) and (+2/+1) may not lie in the gap at all, given the error of the correction for the cell's size.", "The level (+3/+2) lies inside r²SCAN's own valence band, and would leave the gap if it moved with that edge to HSE06's. The level (+2/+1) lies inside r²SCAN's own valence band, and would leave the gap if it moved with that edge to HSE06's. The charge +2 is stable by only 0.03 eV, which is within this method's error, so it may not be stable at all."]}, "run_times": {"this_property": ["Our DFT code, r²SCAN single point (8 atoms, 60 k-points): 7 s on 4 vCPUs (AMD EPYC).", "Our DFT code, HSE06 single point with band energies (8 atoms, 60 k-points, bands at 4 k-points): 65 s on 16 vCPUs (AMD EPYC).", "Our DFT code, r²SCAN single point with band energies (8 atoms, 5×5×5 k-mesh, bands at 4 k-points): 13 s on 4 vCPUs (AMD EPYC).", "Our DFT code, r²SCAN DFPT Γ-point phonons, permittivity and Born charges with their ground state (8 atoms, 80 k-points, further k-points of its own for the field's response): 46 s on 16 vCPUs (AMD EPYC).", "pydefect, finite-size charge corrections, 15 runs: 3 s each on 4 vCPUs (AMD EPYC), summing to 45 s.", "Its runs, timed or not, include those on the perfect crystal, and any on an element, but not those behind its hull of competing phases."]}}